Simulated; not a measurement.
{"formula": "Y2CrRuO7", "space_group": "Imma", "property": "electric field gradients and quadrupole couplings", "method": {"name": "r²SCAN+U (U = 1 eV on Cr)", "program": "dft", "known_error": "In our tests on 74 crystals, none a known magnet or with a U, 83 quadrupole couplings lay typically 10% from the measured ones, but small ones can be far off, and in four salts with nearly degenerate d orbitals Fe's Mössbauer splittings were mostly 1.6 to 3 times too large."}, "notes": ["The gradients are for atoms at rest. Vzz is the tensor's principal value of largest size. A coupling is the size of eQVzz/h, for the isotope's tabulated quadrupole moment Q (Stone, IAEA, INDC(NDS)-0833, 2021). A site's number counts its element's sites in the structure's order.", "The gradients are those of the magnetic state, whose order, uneven filling of the orbitals or slight distortion can give a site a gradient or an asymmetry that the structure's symmetry forbids. Where it makes a site's atoms differ, the largest is given. An NQR line leaves out the hyperfine field of that order, which would split it.", "The remaining notes are on the crystal's structure and ground state.", "r²SCAN+U can choose the wrong magnetic order, or give one to a crystal that really has none."], "caution": "Some of these results are doubtful; see the notes after them.", "structure": {"cell": {"a": 7.116, "b": 7.151, "c": 10.088}, "sites": [["Y", "4a", 0, 0, 0], ["Y", "4c", 0.25, 0.25, 0.25], ["Cr", "4d", 0.25, 0.25, 0.75], ["Ru", "4b", 0, 0, 0.5], ["O", "4e", 0, 0.25, 0.1268], ["O", "4e", 0, 0.25, 0.4184], ["O", "4e", 0, 0.25, 0.836], ["O", "16j", 0.2033, 0.0417, 0.6252]], "relaxed_in": "r²SCAN+U (U = 1 eV on Cr)", "starting_structure": "a guess, made by putting other elements into another crystal's structure, and relaxing or resizing it with learned potentials"}, "values": {"sites": {"Y1": {"Vzz_1e21_V_per_m2": -11.1, "asymmetry": 0.55}, "Y2": {"Vzz_1e21_V_per_m2": -14.8, "asymmetry": 0.1}, "Cr": {"Vzz_1e21_V_per_m2": -2.72, "asymmetry": 0.27, "isotope": "53Cr", "quadrupole_coupling_size_MHz": 9.88, "highest_NQR_line_MHz": 5.0}, "Ru": {"Vzz_1e21_V_per_m2": 8.03, "asymmetry": 0.24, "isotope": "101Ru", "quadrupole_coupling_size_MHz": 89.4, "highest_NQR_line_MHz": 26.5}, "O1": {"Vzz_1e21_V_per_m2": 0.26, "asymmetry": 0.41, "Vzz_axis": "along b", "isotope": "17O", "quadrupole_coupling_size_MHz": 0.163, "highest_NQR_line_MHz": 0.048}, "O2": {"Vzz_1e21_V_per_m2": 6.87, "asymmetry": 0.91, "Vzz_axis": "along b", "isotope": "17O", "quadrupole_coupling_size_MHz": 4.25, "highest_NQR_line_MHz": 1.14}, "O3": {"Vzz_1e21_V_per_m2": 2.63, "asymmetry": 0.87, "Vzz_axis": "along a", "isotope": "17O", "quadrupole_coupling_size_MHz": 1.63, "highest_NQR_line_MHz": 0.44}, "O4": {"Vzz_1e21_V_per_m2": 4.96, "asymmetry": 0.68, "Vzz_axis": "towards a neighbouring Ru", "isotope": "17O", "quadrupole_coupling_size_MHz": 3.07, "highest_NQR_line_MHz": 0.857}}}, "ground_state": {"method": "r²SCAN+U", "program": "dft", "energy_above_hull_meV_per_atom": 0, "magnetic_order": "ferrimagnetic"}, "notes_on_the_results": {"notes": ["By Löwdin's projections, O2's p orbital along the axis of Vzz holds 1.53 electrons, and the two across it 1.71 each on average; O3's p orbital along the axis of Vzz holds 1.63 electrons, and the two across it 1.70 each on average; O4's p orbital along the axis of Vzz holds 1.57 electrons, and the two across it 1.70 each on average. These counts move charge from anions to cations, so they compare only between sites with like neighbours, and to about 0.03 electron. In our tests an imbalance of under 0.2 electron followed the gradient poorly.", "At Y1, Y2, Cr and Ru, a coarser mesh of k-points may change the gradient by up to a quarter, or by 0.04 × 10²¹ V/m² where it is small.", "Where the asymmetry is near 1, Vzz's sign and axis say little.", "The remaining notes are on the crystal's structure and ground state.", "The electrons with a U may settle in several states, and this is the lowest that a search found in this cell.", "The crystal comes out as a metal with its U, which suits insulators: a U favours moments, and an order of charges or orbitals that would open a gap can be missed.", "The ground state leaves out spin–orbit coupling, which is strong on Ru, and can change or remove the moments, and with them the order and any gap."]}, "run_times": {"this_property": ["r²SCAN+U single point with electric field gradients, 2 runs (22 atoms, spin-polarised): 41 s (7×7×7 k-mesh) and 63 s (9×9×9 k-mesh) on 16 vCPUs (AMD EPYC).", "r²SCAN+U single point (22 atoms, 384 k-points, spin-polarised): 58 s on 16 vCPUs (AMD EPYC).", "Together these used 43 vCPU-minutes."]}}